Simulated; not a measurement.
{"compound": "Fe2(C4H8Se2)(CO)6", "formula": "C10H8Fe2O6Se2", "g_per_mol": 493.8, "ligands_with_charges_guessed_from_their_bond_lengths": {"C4H8Se2": "CC(C[Se-])C[Se-], bound by 2 Se to 2 metal atoms", "CO": "[C-]#[O+], bound by 1 C"}, "crystal": "The start is a measured structure (at 133 K, Trautwein et al., 2015, doi:10.1039/c5dt01387a; COD 7036735). As it's used here, it's in Pnma and is made of molecules, with 4 C10H8Fe2O6Se2 in a primitive cell.", "method": "Plane-wave PAW DFT in VASP 6.6.1, at 520 eV, without spin–orbit coupling. rev-vdW-DF2 relaxed the crystal, with its cell and in its starting symmetry unless a mode at Γ proved clearly unstable, and the free molecule. r²SCAN-D4, r²SCAN+rVV10 and, in all but the dearest crystals, PBE0-D4 are single points on those structures. The compound is taken to stay this crystal and to evaporate whole: melting, other crystal forms, the loss of a ligand and decomposition weren't calculated, so a value doesn't show that it can be sublimed. Each molecule is in a cube that keeps it over 9 Å from its images, with a dipole correction. The crystal's k-mesh is 2×2×1 for its energies, in a primitive cell of 8.8×9.9×17.2 Å, and repeats over at least 10.5 Å for its relaxation. PBE0's exact exchange is cut off at 7 Å in both phases. No larger or smaller molecule was tried in the vapour. Every method shares rev-vdW-DF2's harmonic vibrations. The crystal has no thermal expansion or disorder, which overstates the entropy of sublimation and the pressure. The gas is ideal, with one conformer and any mirror image. Above its melting point the real pressure is the liquid's, which is lower. The vibrations come from finite differences, of 0.007 Å in the gas and 0.007 Å in the crystal, in a cell of 224 atoms at one k-point, with Phonopy and no dipole–dipole correction. Imaginary modes count as real, and none as under 8 cm⁻¹. By our own approximation, each group that can turn has a weak further spring, so that its entropy tends to a free rotor's and doesn't grow without limit.", "known_errors": ["In a check against measurements, rev-vdW-DF2 met our marks for enthalpies and temperatures, but missed our mark for changes between like compounds. They're mostly halides, carbonyls, cyclopentadienyls and β-diketonates, with no amide or alkoxide. Some vibrations, single points and gases' shapes were redone after its first scores.", "On 69 measured crystals the enthalpy's mean error was 13% in rev-vdW-DF2, 13% in r²SCAN-D4, 19% in r²SCAN+rVV10 and 11% in PBE0-D4, with biases of +8%, +3%, +17% and +3%. Part of that is the measurements', as two of one compound differ by 13% on average, in the 39 that have several. In rev-vdW-DF2 the change between 92 like pairs was off by 14 kJ/mol (81% of its mean size), with the right sign in 40 of the 53 changes of 10 kJ/mol or more.", "On 29, the kelvins at which a measured pressure is reached were off by 8%, 12%, 8% and 12%, in that order of methods, and the pressures by a mean 1.0, 1.6, 1.0 and 1.7 powers of ten. For the 16 metal-organics, hypothetical packings included, log10 of the calculated pressure over the measured one averaged +1.2, +1.9, +0.1 and +2.4, and 9 M(acac)3's entropies of sublimation were 12 to 20% too high, which r²SCAN+rVV10's high enthalpies offset.", "Hypothetical packings were off by 24% in 25 enthalpies and 15% in 6 temperatures, in rev-vdW-DF2. The worst temperature, ZrBr4's, was off by -44%.", "A second DFT program, our DFT code, repeated 44 early crystals' static energies on the same structures. It differed by a mean 1.5% in r²SCAN+rVV10, but was always lower in rev-vdW-DF2: by 4 to 7% for compounds with carbon, and by up to 18% for halides.", "In small crystals, 680 eV (six tested) or finer grids (five) moved the static energies by 0.6% at most. Another 3 Å on the least vacuum and the mesh's least repeat (eleven) moved them by up to 0.3%, or 2% in SbI3. A larger cell for the vibrations moved six crystals' entropies by up to 1.6%, and their lowest optical modes by up to 7%, but in 39 whose first cell had forces of over 0.04 eV/Å it moved the entropy by up to 6%, and in 17 of those a low mode by 10 to 58%. ", "For a random 30 early molecules of over 35 atoms, a longer search of the gas's shapes, from another seed, gained at most 0.6 kJ/mol (0.3% of the static energy). "], "spin": {"net_unpaired_electrons": "0", "about": "No other spin of the crystal's own molecule was calculated."}, "sublimation": [{"change": "Fe2(C4H8Se2)(CO)6, crystal → Fe2(C4H8Se2)(CO)6, gas", "static_energy_kJ_per_mol": {"rev-vdW-DF2": 105.8, "r²SCAN-D4": 101.7, "r²SCAN+rVV10": 115.4, "PBE0-D4": 103.8, "range": "13.7 kJ/mol, 13% of their mean size"}, "enthalpy_at_298_K_kJ_per_mol": {"rev-vdW-DF2": 101.3, "r²SCAN-D4": 97.1, "r²SCAN+rVV10": 110.9, "PBE0-D4": 99.3, "range": "13.8 kJ/mol, 14% of their mean size"}, "entropy_at_298_K_and_1_bar_J_per_mol_K": 225, "zero_point_change_kJ_per_mol": -2.7}], "vapour_pressure_over_the_crystal": {"°C": [25, 50, 100, 150], "log10_Pa": {"r²SCAN-D4": [-0.3, 1.1, 3.1, 4.7], "r²SCAN+rVV10": [-2.7, -1.2, 1.2, 3.0], "PBE0-D4": [-0.6, 0.7, 2.8, 4.5]}, "K_at_which_it_is_133_Pa_(1_Torr)": {"rev-vdW-DF2": 362, "r²SCAN-D4": 347, "r²SCAN+rVV10": 397, "PBE0-D4": 355, "range": "50 K, 14% of their mean size"}}, "parts_of_the_first_static_energy_kJ_per_mol": {"parting_the_rigid_molecules_in_rev-vdW-DF2": 110.7, "their_relaxing_in_the_gas_in_rev-vdW-DF2": -4.9, "the_D4_term_of_r²SCAN-D4": 65.7, "the_D4_term_of_PBE0-D4": 114.7}, "in_rev-vdW-DF2": {"mean_bonds_Å": {"measured": {"Fe–C": 1.796, "Fe–Se": 2.381, "Fe to Fe (bridged, and perhaps no bond)": 2.535}, "relaxed_crystal": {"Fe–C": 1.766, "Fe–Se": 2.391, "Fe to Fe (bridged, and perhaps no bond)": 2.538}, "gas": {"Fe–C": 1.768, "Fe–Se": 2.382, "Fe to Fe (bridged, and perhaps no bond)": 2.555}}, "crystal": {"density_g_per_cm3": 2.202, "short_contacts_between_molecules_Å": {"O···C": 3.08, "O···H": 2.62, "O···O": 2.94, "Fe···O": 3.68}, "lowest_optical_modes_at_Γ_cm-1": "10 15 25 25 26 27 32 32 38 41 42 44", "space_group": "Pnma", "hall_symbol": "-P 2ac 2n", "cell_Å_and_degrees": [8.758, 9.891, 17.193, 90.0, 90.0, 90.0], "fractional_sites": "Se 0.7142 0.0855 0.0053; Fe 0.6431 0.2500 0.1007; Fe 0.9044 0.2500 0.0368; O 0.6944 0.4640 0.2157; O 0.3094 0.2500 0.0935; O 0.0434 0.4630 0.1313; O 0.1308 0.2500 0.9112; C 0.6724 0.3791 0.1702; C 0.4426 0.2500 0.0949; C 0.9893 0.3785 0.0932; C 0.0360 0.2500 0.9586; C 0.5810 0.2500 0.7799; C 0.6150 0.1229 0.9032; C 0.6607 0.2500 0.8597; H 0.6130 0.1599 0.7461; H 0.4557 0.2500 0.7870; H 0.6457 0.0322 0.8695; H 0.4913 0.1213 0.9153; H 0.7858 0.2500 0.8507"}, "gas": {"Fe2(C4H8Se2)(CO)6": {"search": "The learned potential OrbMol-v2 relaxed 40 shaken starts, with any groups turned, and no other isomer tried. DFT relaxed the shape that it has in the crystal's start, and the potential's lowest. They ended within 0.3 kJ/mol.", "ligand_atoms_at_bonding_distance": "Fe has 3 C and 2 Se (×2)", "dipole_D": 5.57, "symmetry_within_0.3_Å": {"symmetry_number": 1}, "lowest_modes_cm-1": "24 39 50 66 71 77 78 83 84 89 91 94", "structure_Å": "Se 0.396 0.510 -1.615; Se -0.893 -1.237 0.835; Fe 1.306 -0.465 0.356; Fe -0.712 1.102 0.411; O 1.914 -0.837 3.201; O 3.559 1.392 0.075; O 2.429 -2.910 -0.797; O -1.016 1.483 3.300; O 0.621 3.702 0.189; O -3.403 1.875 -0.454; C 1.664 -0.692 2.076; C 2.662 0.661 0.179; C 2.001 -1.936 -0.327; C -0.901 1.321 2.156; C 0.094 2.669 0.265; C -2.335 1.554 -0.121; C -2.665 -2.265 -3.017; C -0.641 -0.857 -2.631; C -1.633 -2.201 -0.746; C -1.914 -1.391 -1.999; H -2.907 -1.688 -3.924; H -3.608 -2.639 -2.591; H -2.057 -3.133 -3.317; H -0.861 -0.332 -3.573; H 0.075 -1.668 -2.843; H -2.561 -2.635 -0.344; H -0.923 -3.020 -0.947; H -2.563 -0.538 -1.733"}}}, "run_times": ["r²SCAN single point on a molecule, to choose its spin, in VASP (28 atoms): 70 s on 16 vCPUs (AMD EPYC).", "rev-vdW-DF2 relaxation of a crystal and its cell in VASP (112 atoms): 1,807 s on 16 vCPUs (AMD EPYC).", "rev-vdW-DF2 force constants of a crystal by finite differences in VASP, 6 runs (224 atoms): 2,850 to 5,005 s each on 32 vCPUs (AMD EPYC).", "phonons and free energies from the force constants, in Phonopy (112 atoms): 3 s on 4 vCPUs (AMD EPYC).", "single points on a crystal, up to r²SCAN+rVV10, in VASP (112 atoms): 609 s on 16 vCPUs (AMD EPYC).", "single points on a crystal, up to PBE0, in VASP (112 atoms): 7,861 s on 16 vCPUs (AMD EPYC).", "rev-vdW-DF2 single point on a molecule in its crystal's shape, in VASP (28 atoms): 209 s on 16 vCPUs (AMD EPYC).", "a search of a molecule's shapes, with the learned potential OrbMol-v2 (28 atoms): 104 s on 8 vCPUs (AMD EPYC).", "rev-vdW-DF2 relaxation of a molecule in VASP, 2 runs (28 atoms): 1,611 to 2,844 s each on 16 vCPUs (AMD EPYC).", "rev-vdW-DF2 force constants of a molecule by finite differences in VASP, 2 runs (28 atoms): 2,722 to 2,944 s each on 16 vCPUs (AMD EPYC, Intel Xeon).", "single points on a molecule, up to r²SCAN+rVV10, in VASP (28 atoms): 441 s on 16 vCPUs (AMD EPYC).", "single points on a molecule, up to PBE0, in VASP (28 atoms): 367 s on 16 vCPUs (AMD EPYC)."]}